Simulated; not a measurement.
{"formula": "Cs2CdHfS4", "space_group": "Fddd", "property": "spin–orbit splittings at the band edges", "method": {"name": "r²SCAN with spin–orbit coupling", "program": "dft", "known_error": "In our tests on 11 semiconductors with no atom heavier than tellurium, r²SCAN's split-off energies were typically 5% under the measured ones (in Carrier and Wei, arXiv:cond-mat/0403409), while its gaps are usually too narrow, and its spin splittings have had only one test against measurement (Sakano et al., arXiv:1205.3005)."}, "notes": ["The bands, and so the gap, were made self-consistent with spin–orbit coupling, with no atom moved.", "The crystal has an inversion, which with time reversal keeps every level twofold, so no band's spins are split.", "The remaining notes are on the crystal's structure and ground state.", "The gap in r²SCAN+rVV10 is typically 20 to 30% too narrow, by our tests."], "values": {"r²SCAN_gap_without_the_coupling_eV": 3.49, "r²SCAN_gap_with_the_coupling_eV": 3.49, "valence_top_at": "Γ", "conduction_bottom_at": "Γ", "valence_spin_splitting_meV": 0, "valence_spin_splitting_coefficient_α_eV_Å": 0, "conduction_spin_splitting_meV": 0, "conduction_spin_splitting_coefficient_α_eV_Å": 0}, "structure": {"origin_choice": 2, "cell": {"a": 6.163, "b": 14.086, "c": 24.649}, "sites": [["Cs", "16g", 0.125, 0.125, 0.4462], ["Cd", "8a", 0.125, 0.125, 0.125], ["Hf", "8b", 0.125, 0.125, 0.625], ["S", "32h", 0.104, 0.2768, 0.9292]], "relaxed_in": "r²SCAN+rVV10", "starting_structure": "a calculated one from the Alexandria database"}, "ground_state": {"method": "r²SCAN+rVV10", "program": "dft", "energy_above_hull_meV_per_atom": 69, "magnetic_order": "none"}, "notes_on_the_results": {"notes": ["Without the coupling, neither edge is a threefold level that lies clear of the other bands, so no split-off energy is given."]}, "run_times": {"this_property": ["r²SCAN single point, 2 runs (16 atoms): 15 s (20 k-points) and 35 s (80 k-points) on 4 vCPUs (Intel Xeon).", "r²SCAN single point with band energies, 2 runs (16 atoms, 20 k-points): 10 s (bands at 27 k-points) and 18 s (bands at 45 k-points) on 16 vCPUs (Intel Xeon).", "r²SCAN+SOC single point with band energies (16 atoms, 20 k-points, with a search for the band edges over many further k-points): 32 s on 16 vCPUs (Intel Xeon).", "Together these used 19 vCPU-minutes."]}}